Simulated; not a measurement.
{"formula": "Sc5Zn24", "space_group": "I-43m", "property": "Bader charges", "method": {"name": "r²SCAN, with Bader's analysis of the density", "program": "our DFT code", "known_error": "In our tests on over 100 crystals, our DFT code's and VASP's mean charges of an element differed by 0.01 e in the median, and by about 0.3 e at most, in perchlorates, where our DFT code's match a calculation with all the electrons."}, "notes": ["Sites are numbered by element in the order of the structure's list, and are given only where an element's atoms differ by 0.05 e or more.", "A Bader charge is not an oxidation state: in a salt it's usually smaller, and in an alloy it also counts how the atoms share the space.", "Our own script averages the atoms' charges, and gives any maximum of the density on a bond between two like atoms of a non-metal or metalloid to those atoms.", "Electrons between the atoms, as in an electride, count as an atom's unless the density has a maximum there."], "values": {"mean_charges_e": {"Sc": 1.48, "Zn": -0.31}, "charges_of_unlike_sites_e": {"Zn1": -0.46, "Zn2": -0.15}, "mean_basin_volumes_Å3": {"Sc": 11.6, "Zn": 16.3}}, "structure": {"cell": {"a": 9.645}, "sites": [["Sc", "2a", 0, 0, 0], ["Sc", "8c", 0.1917, 0.1917, 0.1917], ["Zn", "24g", 0.0891, 0.0891, 0.7179], ["Zn", "24g", 0.1473, 0.1473, 0.4728]], "relaxed_in": "r²SCAN", "starting_structure": "a calculated one from the Alexandria database"}, "ground_state": {"method": "r²SCAN", "program": "our DFT code", "energy_above_hull_meV_per_atom": 34, "magnetic_order": "none"}, "run_times": {"this_property": ["Our DFT code, r²SCAN single point with Bader charges (29 atoms, 6×6×6 k-mesh): 56 s on 16 vCPUs (Intel Xeon)."]}}